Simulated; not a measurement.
{"formula": "Cs4PbBr6", "space_group": "R-3c", "property": "relaxed structure and ground state", "method": {"name": "BEEF-vdW", "program": "VASP 6.6.1", "in_general": "The crystal is relaxed with density functional theory in VASP, a plane-wave PAW code, using BEEF-vdW, a nonlocal van der Waals functional that was trained on molecules, solids and surfaces, with spin. DFT starts from a learned potential's guess (PET-MAD or PET-OMat) where that lies near the starting structure, and from the starting structure too where the guess goes far. A few collinear magnetic orders are tried wherever a moment survives, and the relaxation keeps the starting symmetry unless such an order lowers it. All this is at 0 K, for perfectly ordered crystals, without zero-point energy, spin–orbit coupling or a Hubbard U. VASP gives the energies, forces and stresses, and our own optimiser moves the atoms and the cell, with the stress corrected for the finite cutoff.", "caveats": ["Spin–orbit coupling, which is left out, may narrow this gap. In our tests on 186 insulators with lead, pooled over methods from PBE and r²SCAN to hybrids and G₀W₀, it took 0.3 eV off the gap in the median, and up to 1.4."]}, "values": {"volume_Å3_per_atom": 47.09, "density_g_per_cm3": 3.9, "formation_energy_eV_per_atom": -1.673, "band_gap_eV": 3.93, "least_direct_gap_eV": 3.95, "magnetic_order": "none"}, "structure": {"cell": {"a": 14.227, "c": 17.731}, "sites": [["Cs", "6a", 0, 0, 0.25], ["Cs", "18e", 0.3764, 0, 0.25], ["Pb", "6b", 0, 0, 0], ["Br", "36f", 0.0308, 0.1914, 0.3982]], "relaxed_in": "BEEF-vdW", "starting_structure": "a measured one from the Crystallography Open Database", "before_relaxation": {"space_group": "R-3c", "cell": {"a": 13.722, "c": 17.299}, "sites": [["Cs", "6a", 0, 0, 0.25], ["Cs", "18e", 0.3751, 0, 0.25], ["Pb", "6b", 0, 0, 0], ["Br", "36f", 0.029, 0.1926, 0.3985]]}}, "measured": ["Measured at an unlisted temperature: a = 13.722 Å and c = 17.299 Å (Chemistry of Materials, 2017; COD 4002857). The relaxed volume is 10.2% larger. In the measured cell, the relaxed fractional coordinates put every atom within 0.04 Å of its measured place."], "notes_on_the_results": {"notes": ["Relaxed Cs₄PbBr₆: space group R-3c, 22 atoms in the primitive cell, 47.09 Å³ per atom, 3.90 g/cm³", "Neighbours: Cs1 has 6 Br at 3.65 Å [distorted CsBr₆ trigonal prism]. Cs2 has 8 Br at 3.81 to 3.97 Å. Pb has 6 Br at 3.11 Å [PbBr₆ octahedron]. Br has 1 Pb at 3.11 Å and 5 Cs at 3.65 to 3.97 Å.", "Formation energy: −1.673 eV per atom, from bcc Cs (space group Im-3m), fcc Pb (space group Fm-3m) and solid Br₂ (space group Cmce).", "Magnetism: no moments survive from a start with parallel spins.", "Band gap (BEEF-vdW): 3.93 eV, indirect, from the zone-boundary point k = (0, 0, 1.5) to Γ. The least direct gap is 3.95 eV, at Γ. Spin–orbit coupling, which is left out, may narrow this gap. In our tests on 186 insulators with lead, pooled over methods from PBE and r²SCAN to hybrids and G₀W₀, it took 0.3 eV off the gap in the median, and up to 1.4. Here k is in the reciprocal axes of the conventional cell."]}, "run_times": {"this_calculation": ["The learned potential PET-MAD, first guess at the structure, which DFT may not use (22 atoms): 13 s on 4 vCPUs (AMD EPYC).", "VASP, BEEF-vdW single point (22 atoms, 9 k-points, spin-polarised, light settings): 2.2 min on 32 vCPUs (AMD EPYC).", "The learned potential PET-OMat, finite-difference Hessian to precondition DFT's relaxation, 2 runs (22 atoms): 11 to 12 s each on 4 vCPUs (AMD EPYC).", "VASP, BEEF-vdW relaxation, 2 runs (22 atoms): 3.8 min (9 k-points, 4 steps) and 7.2 min (3×3×3 k-mesh, 3 steps) on 32 vCPUs.", "VASP, BEEF-vdW single point with band energies (22 atoms, 3×3×3 k-mesh, bands at 42 k-points): 8.0 min on 32 vCPUs (AMD EPYC).", "Together these used 11 vCPU-hours."]}}